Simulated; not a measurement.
{"formula": "BaPtCu", "space_group": "P-6m2", "property": "relaxed structure and formation energy", "method": {"name": "r²SCAN", "program": "our DFT code", "known_error": "On alloys and other crystals with few anions or none in our tests, it missed measured formation enthalpies by 0.05 eV per atom and volumes by 1.5% on average. Its competing phases and elements may have used any of our builds. Put on one zero, their energies agreed within 0.13 meV per atom in nine of ten, but about one magnetic run in fifty ended in another state."}, "notes": ["A learned potential took the relaxation's first steps, and DFT finished it. No distortion of lower symmetry was looked for, except any that an order of spins or orbitals brings, so the crystal may be unstable against one.", "The values with spin–orbit coupling rest on a further run, with no atom moved. All the others leave it out. In our tests on six compounds, our DFT code and VASP differed by 0.01 eV per atom on average in the coupling's effect on the formation energy.", "The hull is built from a list of measured and predicted phases of these elements, in the same method. Most of those were relaxed by a learned potential and then loosely by DFT, which in a few left the potential's cell as it was.", "In our tests the cohesive energies of 22 transition metals missed by 0.4 eV per atom on average, and a compound carries its elements' errors in proportion.", "The states at the Fermi level are averaged over about 0.1 eV.", "The formation energy is relative to bcc Ba, fcc Pt and fcc Cu.", "Our list of phases has no other structure of this formula, so none was compared."], "values": {"formation_energy_eV_per_atom": -0.513, "energy_above_hull_meV_per_atom": 82, "cohesive_energy_eV_per_atom": 4.38, "band_gap_eV": 0.0, "states_at_fermi_level_per_eV_per_atom": 0.35, "unenhanced_sommerfeld_coefficient_mJ_per_K2_per_mol_of_atoms": 0.83, "density_g_per_cm3": 8.88, "volume_Å3_per_atom": 24.68, "magnetic_order": "none", "formation_energy_with_spin_orbit_eV_per_atom": -0.478, "band_gap_with_spin_orbit_eV": 0.0, "states_at_fermi_level_with_spin_orbit_per_eV_per_atom": 0.37, "dimensions_of_bonding": 3, "is_polar": false, "nearest_neighbours_Å": {"Pt–Cu": 2.51, "Ba–Pt": 3.38}, "neighbours": {"Ba": "6 Pt at 3.38 Å and 6 Cu at 3.38 Å", "Pt": "3 Cu at 2.51 Å and 6 Ba at 3.38 Å", "Cu": "3 Pt at 2.51 Å and 6 Ba at 3.38 Å"}, "lowest_mixture_of_other_formulas": [{"formula": "BaPt", "space_group": "P6_3/mmc", "share_of_atoms": 0.667, "formation_energy_eV_per_atom": -0.893, "structure_is_from": "the Materials Project"}, {"formula": "Cu", "share_of_atoms": 0.333}], "energy_above_that_mixture_meV_per_atom": 82}, "structure": {"cell": {"a": 4.355, "c": 4.509}, "sites": [["Ba", "1a", 0, 0, 0], ["Pt", "1d", "1/3", "2/3", 0.5], ["Cu", "1f", "2/3", "1/3", 0.5]], "relaxed_in": "r²SCAN", "before_relaxation": {"source": "a calculated one from the Alexandria database", "space_group": "P-6m2", "cell": {"a": 4.398, "c": 4.578}, "sites": [["Ba", "1a", 0, 0, 0], ["Pt", "1d", "1/3", "2/3", 0.5], ["Cu", "1f", "2/3", "1/3", 0.5]]}}, "notes_on_the_results": {"notes": ["No lower state came from starting with parallel spins."]}, "run_times": {"relaxation_and_ground_state": ["The learned potential PET-MAD, first guess at the structure, which DFT may not use (3 atoms): 8 s on 4 vCPUs (Intel Xeon).", "Our DFT code, r²SCAN single point, 4 runs (3 atoms): from 4 s (8×8×8 k-mesh, light settings) to 8 s (8×8×8 k-mesh, spin-polarised, light settings) on 4 vCPUs, summing to 23 s.", "Our DFT code, r²SCAN relaxation (3 atoms, 9×9×9 k-mesh, 5 steps): 6 s on 4 vCPUs (AMD EPYC).", "Our DFT code, r²SCAN relaxation (3 atoms, 15×15×15 k-mesh, 4 steps): 6 s on 16 vCPUs (AMD EPYC).", "Our DFT code, r²SCAN single point with band energies (3 atoms, 9×9×9 k-mesh, bands at 236 k-points): 12 s on 4 vCPUs (Intel Xeon).", "Our DFT code, r²SCAN single point with density of states (3 atoms, 13×13×13 k-mesh): 11 s on 4 vCPUs (AMD EPYC).", "Our DFT code, r²SCAN+SOC single point with density of states (3 atoms, 13×13×13 k-mesh): 8 s on 16 vCPUs (AMD EPYC).", "Together these used 7.7 vCPU-minutes."]}}